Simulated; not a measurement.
{"formula": "BiRh(SeO3)3", "space_group": "P2_12_12_1", "property": "electric field gradients and quadrupole couplings", "method": {"name": "r²SCAN", "program": "dft", "known_error": "In our tests on 74 crystals, 83 quadrupole couplings of various elements lay typically 10% from the measured ones, and within 25% four times in five, though small ones can be far off."}, "notes": ["The gradients are for atoms at rest. Vzz is the tensor's principal value of largest size. A coupling is the size of eQVzz/h, for the isotope's tabulated quadrupole moment Q (Stone, IAEA, INDC(NDS)-0833, 2021, and for Bi arXiv:2503.19488). A site's number counts its element's sites in the structure's order. The gradients are calculated with harder PAW data than usual, which can change the gradients at elements other than Bi by about a tenth.", "Spin–orbit coupling is left out, which can move the gradients at and beside Bi. In our tests it moved some heavy elements' by next to nothing, and Bi's in Bi₂Se₃ by over half.", "The remaining notes are on the crystal's structure and ground state.", "In our tests on compounds of Rh, Ir, Pd, Pt or Au with oxygen or a halogen, the gap in r²SCAN was typically 30 to 50% narrower than HSE06's, which may itself be too wide.", "With spin–orbit coupling a gap in r²SCAN is usually too narrow, so it needn't be nearer the real one than the gap without."], "caution": "Some of these results are doubtful; see the notes after them.", "values": {"sites": {"Bi": {"Vzz_1e21_V_per_m2": -27.0, "asymmetry": 0.57, "Vzz_axis": "at 31° to its shortest bond (to O)", "isotope": "209Bi", "quadrupole_coupling_size_MHz": 275, "highest_NQR_line_MHz": 44.6}, "Rh": {"Vzz_1e21_V_per_m2": -4.0, "asymmetry": 0.67}, "Se1": {"Vzz_1e21_V_per_m2": -33.9, "asymmetry": 0.17}, "Se2": {"Vzz_1e21_V_per_m2": -35.2, "asymmetry": 0.19}, "Se3": {"Vzz_1e21_V_per_m2": -33.4, "asymmetry": 0.19}, "O1": {"Vzz_1e21_V_per_m2": 13.4, "asymmetry": 0.7, "isotope": "17O", "quadrupole_coupling_size_MHz": 8.29, "highest_NQR_line_MHz": 2.3}, "O2": {"Vzz_1e21_V_per_m2": 13.8, "asymmetry": 0.68, "isotope": "17O", "quadrupole_coupling_size_MHz": 8.52, "highest_NQR_line_MHz": 2.38}, "O3": {"Vzz_1e21_V_per_m2": 13.3, "asymmetry": 0.45, "isotope": "17O", "quadrupole_coupling_size_MHz": 8.26, "highest_NQR_line_MHz": 2.39}, "O4": {"Vzz_1e21_V_per_m2": 13.9, "asymmetry": 0.4, "isotope": "17O", "quadrupole_coupling_size_MHz": 8.63, "highest_NQR_line_MHz": 2.52}, "O5": {"Vzz_1e21_V_per_m2": 14.4, "asymmetry": 0.5, "isotope": "17O", "quadrupole_coupling_size_MHz": 8.92, "highest_NQR_line_MHz": 2.56}, "O6": {"Vzz_1e21_V_per_m2": 13.4, "asymmetry": 0.73, "isotope": "17O", "quadrupole_coupling_size_MHz": 8.3, "highest_NQR_line_MHz": 2.29}, "O7": {"Vzz_1e21_V_per_m2": 12.3, "asymmetry": 0.89, "isotope": "17O", "quadrupole_coupling_size_MHz": 7.59, "highest_NQR_line_MHz": 2.04}, "O8": {"Vzz_1e21_V_per_m2": 14.0, "asymmetry": 0.59, "isotope": "17O", "quadrupole_coupling_size_MHz": 8.65, "highest_NQR_line_MHz": 2.45}, "O9": {"Vzz_1e21_V_per_m2": 14.6, "asymmetry": 0.18, "isotope": "17O", "quadrupole_coupling_size_MHz": 9.04, "highest_NQR_line_MHz": 2.7}}}, "structure": {"cell": {"a": 7.568, "b": 8.69, "c": 12.748}, "sites": [["Bi", "4a", 0.2213, 0.2038, 0.4721], ["Rh", "4a", 0.2478, 0.7761, 0.6722], ["Se", "4a", 0.0655, 0.4499, 0.6784], ["Se", "4a", 0.0693, 0.9033, 0.2253], ["Se", "4a", 0.0887, 0.4054, 0.9555], ["O", "4a", 0.0317, 0.6427, 0.6717], ["O", "4a", 0.0405, 0.0788, 0.1679], ["O", "4a", 0.0419, 0.3947, 0.5483], ["O", "4a", 0.0817, 0.6042, 0.9532], ["O", "4a", 0.1292, 0.3873, 0.0859], ["O", "4a", 0.1382, 0.8868, 0.5465], ["O", "4a", 0.1452, 0.3393, 0.2967], ["O", "4a", 0.1507, 0.9104, 0.7878], ["O", "4a", 0.1748, 0.7947, 0.1325]], "relaxed_in": "r²SCAN", "starting_structure": "a guess, made by putting other elements into another crystal's structure, and relaxing or resizing it with learned potentials"}, "ground_state": {"method": "r²SCAN", "program": "dft", "energy_above_hull_meV_per_atom": 0, "magnetic_order": "none"}, "notes_on_the_results": {"notes": ["By Löwdin's projections, Bi's p orbital along the axis of Vzz holds 0.55 electrons, and the two across it 0.49 each on average. These counts move charge from anions to cations, so they compare only between sites with like neighbours, and to about 0.03 electron. In our tests an imbalance of under 0.2 electron followed the gradient poorly.", "Where the asymmetry is near 1, Vzz's sign and axis say little.", "The remaining notes are on the crystal's structure and ground state.", "The ground state's band edges weren't searched for again with spin–orbit coupling, so its gap with that may be too wide."]}, "run_times": {"this_property": ["r²SCAN single point with electric field gradients (56 atoms, 48 k-points, 800 eV cutoff): 2.8 min on 16 vCPUs (Intel Xeon).", "r²SCAN single point (56 atoms, 48 k-points): 76 s on 16 vCPUs (AMD EPYC).", "Together these used 66 vCPU-minutes."]}}